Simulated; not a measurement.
{"formula": "RbK3Cd2Pb2", "space_group": "Pm", "property": "effective masses", "method": {"name": "r²SCAN without spin–orbit coupling or phonons, as the bare bands' conductivity masses, averaged over each edge's carriers at 300 K", "program": "The DFT code and BoltzTraP2 26.3.1"}, "notes": ["A carrier's mass is the harmonic mean over directions.", "The distance to the next band is the least at one k-point, among the states within 0.1 eV of the edge.", "Spin–orbit coupling on its heavy atoms can change the masses markedly.", "Coordinates of k are in the reciprocal axes of the conventional cell.", "The remaining notes are on the crystal's structure and ground state.", "The ground state's two gaps alone don't show whether spin–orbit coupling has inverted the bands.", "Without spin–orbit coupling, the gap in r²SCAN of a compound of Pb, Bi or Po can be far wider than the real one, as it is in PbTe and Bi₂Te₃."], "caution": "Some of these results are doubtful; see the notes after them.", "values": {"electron_mass_mₑ": 0.5, "electron_masses_by_direction_mₑ": {"along b": 0.27, "at 11° from [10−1]": 0.61, "at 13° from [101]": 1.8}, "electron_density_of_states_mass_mₑ": 0.73, "effective_density_of_conduction_states_at_300_K_per_cm3": 1.6e+19, "conduction_bottom_at": "Γ", "distance_to_the_next_conduction_band_eV": 0.29, "hole_mass_mₑ": 0.8, "hole_masses_by_direction_mₑ": {"at 5° from [10−1]": 0.42, "along b": 1.0, "at 6° from [101]": 2.7}, "hole_density_of_states_mass_mₑ": 0.97, "effective_density_of_valence_states_at_300_K_per_cm3": 2.4e+19, "valence_top_at": "zone-boundary point k = (0.5, 0, −0.5)", "distance_to_the_next_valence_band_eV": 0.4}, "structure": {"cell": {"a": 6.995, "b": 6.573, "c": 7.16, "beta": 104.21}, "sites": [["Rb", "1a", 0, 0, 0], ["K", "1a", 0.3481, 0, 0.6565], ["K", "1b", 0.0643, 0.5, 0.3601], ["K", "1b", 0.7126, 0.5, 0.6995], ["Cd", "2c", 0.5348, 0.2501, 0.1783], ["Pb", "1a", 0.7941, 0, 0.4548], ["Pb", "1b", 0.2682, 0.5, 0.9085]], "relaxed_in": "r²SCAN", "starting_structure": "a calculated one from the Open Quantum Materials Database"}, "ground_state": {"method": "r²SCAN", "program": "dft", "energy_above_hull_meV_per_atom": 3, "magnetic_order": "none"}, "notes_on_the_results": {"notes": ["Spin–orbit coupling may invert these bands, which would make these masses false.", "The gap of these bands, 0.17 eV, is well under HSE06's with spin–orbit coupling, 0.36, so a light band's mass is probably too light."], "on_the_method": {"known_error": "These bands' gap is far from HSE06's, which our tests don't cover, and a light band's mass can then be off by a factor of two or more."}}, "run_times": {"this_property": ["r²SCAN single point with band energies, 2 runs (8 atoms, 80 k-points): 30 s (bands at 1 k-point) and 48 s (bands at 55 k-points) on 4 vCPUs (Intel Xeon).", "r²SCAN single point with band energies, 5 runs (8 atoms, 80 k-points): from 22 s to 40 s (both of those: bands at 320 k-points) on 16 vCPUs (Intel Xeon), summing to 2.4 min.", "BoltzTraP2, band interpolation and Boltzmann transport (8 atoms, 5 bands, 791 irreducible k-points): 25 s on 4 vCPUs (Intel Xeon).", "Together these used 44 vCPU-minutes."]}}